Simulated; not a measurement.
{"formula": "Pb0.867Sn0.133Se", "space_group": "Fm-3m", "property": "random alloy", "of": {"alloy": "Pb1-xSnxSe", "x": 0.133}, "method": {"name": "r²SCAN+rVV10 on a special quasirandom cell of 90 atoms, at 0 K and without the entropy of mixing; the gap is HSE06's without spin–orbit coupling, self-consistent on one k-point, plus what a dense mesh adds in the end members, and with degenerate band edges averaged", "program": "The DFT code, and icet 4.0 for the arrangement", "known_error": "In our tests on 56 compounds of Tl, Pb or Bi, HSE06 without spin–orbit coupling missed the measured gap by 0.5 eV on average, and was usually too wide."}, "notes": ["The distances are means over each shared site's 6 nearest atoms.", "The formation energy is relative to fcc Pb, grey Sn and trigonal Se."], "caution": "Some of these results are doubtful; see the notes after them.", "values": {"band_gap_eV": 0.53, "band_gap_with_spin_orbit_eV": null, "gap_type": "direct", "valence_top_at": "L", "conduction_bottom_at": "L", "bowing_at_this_x_eV": null, "end_members_gaps_in_this_structure_eV": {"PbSe": 0.72}, "mixing_energy_meV_per_atom": 2.0, "interaction_parameter_eV_per_shared_site": 0.035, "formation_energy_eV_per_atom": -0.636, "density_g_per_cm3": 7.94, "volume_Å3_per_atom": 28.67, "volume_above_vegards_law_percent": 0.1, "mean_nearest_neighbour_distances_Å": {"Pb–Se": 3.07, "Sn–Se": 3.02}}, "structure": {"cell": {"a": 6.122}, "sites": [[{"Pb": 0.867, "Sn": 0.133}, "4a", 0, 0, 0], ["Se", "4b", 0.5, 0.5, 0.5]], "relaxed_in": "r²SCAN+rVV10", "starting_structure": "one between the relaxed PbSe and SnSe, both begun in the structure of PbSe, which is a measured one from the Crystallography Open Database"}, "ground_state": {"method": "r²SCAN+rVV10", "program": "dft", "energy_above_hull_meV_per_atom": 7}, "notes_on_the_results": {"notes": ["The gap with spin–orbit coupling has no value, since the coupling was calculated in r²SCAN+rVV10, whose gap is too small here, beside the coupling's strength in these elements, for its change to be carried over safely to HSE06.", "The bowing has no value, since SnSe has no gap without exact exchange, and in HSE06 its bands may come closer than the 0.10 eV at the points that were read, or be inverted.", "By a learned potential, SnSe would distort in this structure and gain 2 meV per atom. Its energy and volume leave that out, while the alloy's cell was free to distort, so the mixing energy may be too low, and the departure from Vegard's law may be the distortion's.", "Among measured and predicted phases the hull is of PbSe (Fm-3m) and SnSe (Pnma), and lies 5 meV per atom below the end members in this structure, from which the mixing energy is taken.", "The structure is the supercell's average, in PbSe's symmetry, and the atoms lie up to 0.08 Å from its sites. A learned potential took the relaxation's first steps, and DFT finished it."]}, "run_times": {"this_property": ["r²SCAN+rVV10 single point, 4 runs (2 atoms): from 3 s (6×6×6 k-mesh, spin-polarised) to 8 s (360 k-points) on 4 vCPUs (AMD EPYC), summing to 17 s.", "r²SCAN+rVV10 relaxation (2 atoms, 7×7×7 k-mesh, 4 steps): 10 s on 4 vCPUs (AMD EPYC 7R43).", "r²SCAN+rVV10 single point with band energies, 4 runs (2 atoms): from 3 s (7×7×7 k-mesh, bands at 73 k-points) to 11 s (45 k-points, bands at 3 k-points) on 4 vCPUs (Intel Xeon), summing to 27 s.", "r²SCAN+rVV10+SOC single point with band energies, 3 runs (2 atoms): from 4 s (6×6×6 k-mesh, bands at 6 k-points) to 18 s (45 k-points, bands at 3 k-points) on 4 vCPUs, summing to 40 s.", "r²SCAN+rVV10+SOC single point with density of states (2 atoms, 13×13×13 k-mesh): 9 s on 4 vCPUs (AMD EPYC).", "The learned potential PET-MAD, first guess at the structure, which DFT may not use (2 atoms): 12 s on 4 vCPUs (Intel Xeon).", "r²SCAN+rVV10 single point, 3 runs (2 atoms): from 5 s (9×9×9 k-mesh) to 7 s (360 k-points) on 4 vCPUs (AMD EPYC), summing to 18 s.", "r²SCAN+rVV10 relaxation (2 atoms, 7×7×7 k-mesh, 4 steps): 6 s on 4 vCPUs (AMD EPYC).", "r²SCAN+rVV10 relaxation (90 atoms, 2×2×2 k-mesh, 7 steps): 6.0 min on 16 vCPUs (AMD EPYC).", "r²SCAN+rVV10 single point with band energies, 6 runs (2 atoms, 432 k-points): from 4 s (bands at 26 k-points) to 9 s (bands at 416 k-points) on 4 vCPUs (AMD EPYC), summing to 33 s.", "r²SCAN+rVV10 single point with band energies (90 atoms, 1 k-point, bands at 4 k-points): 52 s on 16 vCPUs (AMD EPYC).", "The learned potential PET-MAD, relaxations of the shaken end members, with the choice of their supercell (90 atoms): 1.7 min on 4 vCPUs (AMD EPYC).", "HSE06 single point with band energies, 4 runs (2 atoms, bands at 3 k-points): from 6 s to 7 s (both of those: 45 k-points) on 16 vCPUs (Intel Xeon), summing to 27 s.", "icet and the learned potential PET-MAD, search for a special quasirandom structure, and its relaxation to start DFT from (90 atoms): 40 s on 4 vCPUs (AMD EPYC).", "HSE06 single point with unfolded bands (90 atoms, 1 k-point, bands at 1 k-point): 33 min on 32 vCPUs (AMD EPYC).", "r²SCAN+rVV10+SOC single point with band energies (90 atoms, 1 k-point, bands at 1 k-point): 2.5 min on 16 vCPUs (AMD EPYC).", "Together these used 20 vCPU-hours.", "Of these, the runs added for a random alloy's supercell (methods run: r²SCAN+rVV10, a learned potential, HSE06, r²SCAN+rVV10+SOC) used 20 vCPU-hours.", "A calculation may also rest on runs that weren't added for it.", "Its runs, timed or not, include those on its pure end members."]}}